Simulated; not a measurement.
{"formula": "Ag2HgSiS4", "space_group": "Pmn2_1", "property": "point defect", "of": {"defect": "Li on Hg's site"}, "method": {"name": "HSE06 supercell at one k-point, with the atoms held where r²SCAN left them after a search in PBEsol, and corrected for its size", "program": "VASP 6.6.1, with our DFT code for the band gap and the permittivities, and pydefect 0.10.1 for the correction"}, "notes": ["Charges from +3 to −1 were calculated, in a supercell of 48 atoms whose images lie 9.7 Å apart. There, at one mean-value k-point, away from Γ, VASP relaxed 15 defect structures with PBEsol, and then, with r²SCAN, the best at each charge that the defect held. A relaxation stops, often at its first step in the second functional, once it is predicted to gain under 4 meV more in the first or 8 meV in the second, and that gain is counted. One that runs out of steps may have up to 50 meV left. The size correction (after Kumagai and Oba) uses a static permittivity of 9.7 to 16.7 by axis.", "Only the nearest neighbours are listed, so longer bonds may be left out.", "A shallow level's depth isn't the hybrid's own, since the model takes its mass and permittivity from the study in r²SCAN.", "The remaining notes are on the crystal's structure and ground state.", "r²SCAN puts Cu's and Ag's filled d levels too high, so such a compound's gap is typically 0.6 to 1.1 eV too narrow, and can close."], "structure": {"cell": {"a": 7.665, "b": 7.04, "c": 6.636}, "sites": [["Ag", "4b", 0.2412, 0.1707, 0], ["Hg", "2a", 0, 0.3673, 0.4858], ["Si", "2a", 0, 0.6756, 0.9825], ["S", "2a", 0, 0.3913, 0.8726], ["S", "2a", 0, 0.6852, 0.3037], ["S", "4b", 0.2252, 0.827, 0.8778]], "relaxed_in": "r²SCAN", "starting_structure": "a guess, made by putting other elements into another crystal's structure, and relaxing or resizing it with learned potentials"}, "values": {"host_band_gap_eV": 1.65, "stable_charges": [0, -1], "transition_levels": [{"charges": "0/-1", "above_valence_band_eV": 0.07, "below_conduction_band_eV": 1.58, "kind": "shallow acceptor"}]}, "ground_state": {"method": "r²SCAN", "program": "our DFT code", "energy_above_hull_meV_per_atom": 0, "magnetic_order": "none"}, "notes_on_the_results": {"notes": ["VASP then ran HSE06 on two of the defect's structures and on the perfect cell, with the atoms held. Those are the states that were stable in r²SCAN or might become so, and the hybrid hasn't tested any other charge. The valence-band top is the perfect cell's highest level, moved by r²SCAN's step from its k-point to the true top, and the gap of 1.7 eV is HSE06's by our DFT code. These values leave out spin–orbit coupling, which hardly changes the ground state's gap.", "As the Fermi level rises through the gap, the defect's charge goes from 0 to −1. (0/−1) is shallow: no deeper state of its hole was found, and a hydrogen-like model with a calculated band mass of 0.89 free-electron masses binds it by roughly 0.074 eV. No positive state was found to be stable in the gap.", "Counting from the valence-band top, the study from r²SCAN's energies, in the same gap, has (0/−1) shallow, about 0.074 eV from the valence-band top by a hydrogen-like model.", "At a charge of −1, it has 4 S at 2.45 to 2.55 Å, where Hg had 4 S at 2.54 to 2.61 Å."], "on_the_method": {"known_error": "Only two deep acceptors' levels were checked, which were 0.06 and 0.13 eV deeper than measured."}}, "run_times": {"this_property": ["Our DFT code, r²SCAN single point (16 atoms, 36 k-points): 14 s on 4 vCPUs (AMD EPYC).", "Our DFT code, HSE06 single point (16 atoms, 54 k-points): 2.8 min on 16 vCPUs (AMD EPYC).", "Our DFT code, r²SCAN single point with band energies (16 atoms, 54 k-points, bands at 4 k-points): 20 s on 4 vCPUs (AMD EPYC).", "Our DFT code, r²SCAN DFPT Γ-point phonons, permittivity and Born charges with their ground state (16 atoms, 72 k-points, 294-point k-mesh for the density and further k-points of its own for the field's response): 4.0 min on 16 vCPUs (AMD EPYC).", "Our DFT code, r²SCAN DFPT Γ-point phonons with their ground state (16 atoms, 250 k-points): 3.8 min on 16 vCPUs (AMD EPYC).", "pydefect, finite-size charge corrections, 20 runs: 2 to 3 s each on 4 vCPUs, summing to 45 s.", "Its runs, timed or not, include those on the perfect crystal, and the semilocal search for the defect's structures."]}}